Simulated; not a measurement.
{"formula": "Mo2C", "space_group": "Pbcn", "property": "relaxed structure and ground state", "method": {"name": "r²SCAN+rVV10", "program": "dft", "in_general": "The crystal is relaxed with density functional theory in a plane-wave PAW code, using r²SCAN+rVV10, with spin. That is r²SCAN, a meta-GGA functional, with the nonlocal rVV10 term for dispersion forces. DFT starts from a learned potential's guess (PET-MAD or PET-OMat) where that lies near the starting structure, and from the starting structure too where the guess goes far. A few collinear magnetic orders are tried wherever a moment survives, and the relaxation keeps the starting symmetry unless such an order lowers it. All this is at 0 K, for perfectly ordered crystals, without zero-point energy, spin–orbit coupling or a Hubbard U."}, "values": {"volume_Å3_per_atom": 12.34, "density_g_per_cm3": 9.15, "formation_energy_eV_per_atom": -0.146, "cohesive_energy_eV_per_atom": 6.72, "band_gap_eV": 0.0, "magnetic_order": "none"}, "structure": {"cell": {"a": 4.713, "b": 6.042, "c": 5.201}, "sites": [["Mo", "8d", 0.2451, 0.1222, 0.0797], ["C", "4c", 0, 0.3779, 0.25]], "relaxed_in": "r²SCAN+rVV10", "starting_structure": "a calculated one from the Materials Project", "before_relaxation": {"space_group": "Pbcn", "cell": {"a": 4.729, "b": 6.053, "c": 5.21}, "sites": [["Mo", "8d", 0.2455, 0.122, 0.0795], ["C", "4c", 0, 0.3775, 0.25]]}}, "notes_on_the_results": {"notes": ["Relaxed Mo₂C: space group Pbcn, 12 atoms in the primitive cell, 12.34 Å³ per atom, 9.15 g/cm³", "Neighbours: Mo has 3 C (1 at 2.09, 1 at 2.10 and 1 at 2.12 Å) and 12 Mo at 2.86 to 3.02 Å. C has 6 Mo (2 at 2.09, 2 at 2.10 and 2 at 2.12 Å) [CMo₆ octahedron].", "Formation energy: −0.146 eV per atom, from bcc Mo (space group Im-3m) and graphite (space group P6_3/mmc).", "Magnetism: no moments. No lower state came from starting with parallel spins.", "Band gap (r²SCAN+rVV10): none, so it is a metal. The density of states at the Fermi level, averaged over about 0.1 eV, is 0.51 per eV per atom."]}, "run_times": {"this_calculation": ["r²SCAN+rVV10 single point, 2 runs (12 atoms): 7 s (240 k-points, light settings) and 9 s (72 k-points, spin-polarised) on 4 vCPUs (AMD EPYC).", "r²SCAN+rVV10 single point, 3 runs (12 atoms): from 7 s to 21 s (both of those: 240 k-points, spin-polarised, light settings) on 16 vCPUs, summing to 37 s.", "r²SCAN+rVV10 relaxation, 2 runs (12 atoms): 7 s (252 k-points, 6 steps) and 11 s (588 k-points, 4 steps) on 16 vCPUs.", "r²SCAN+rVV10 single point with band energies (12 atoms, 300 k-points, bands at 270 k-points): 9 s on 16 vCPUs (AMD EPYC).", "Together these used 18 vCPU-minutes."]}}